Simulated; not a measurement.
{"formula": "Ag5SbSe5", "space_group": "C2/m", "property": "Bader charges", "method": {"name": "r²SCAN, with Bader's analysis of the density", "program": "our DFT code", "known_error": "In our tests on over 100 crystals, our DFT code's and VASP's mean charges of an element differed by 0.01 e in the median, and by about 0.3 e at most, in perchlorates, where our DFT code's match a calculation with all the electrons."}, "notes": ["Sites are numbered by element in the order of the structure's list, and are given only where an element's atoms differ by 0.05 e or more.", "A Bader charge is not an oxidation state: in a salt it's usually smaller, and in an alloy it also counts how the atoms share the space.", "Our own script averages the atoms' charges, and gives any maximum of the density on a bond between two like atoms of a non-metal or metalloid to those atoms.", "Electrons between the atoms, as in an electride, count as an atom's unless the density has a maximum there.", "The values leave out spin–orbit coupling."], "structure": {"cell": {"a": 12.441, "b": 5.449, "c": 7.794, "beta": 107.81}, "sites": [["Ag", "2a", 0, 0, 0], ["Ag", "4i", 0.335, 0, 0.6751], ["Ag", "4i", 0.3459, 0, 0.1581], ["Sb", "2c", 0, 0, 0.5], ["Se", "2d", 0, 0.5, 0.5], ["Se", "4i", 0.1555, 0, 0.3084], ["Se", "4i", 0.1705, 0, 0.8376]], "relaxed_in": "r²SCAN", "starting_structure": "a calculated one from the Alexandria database"}, "values": {"mean_charges_e": {"Ag": 0.37, "Sb": 1.07, "Se": -0.58}, "charges_of_unlike_sites_e": {"Se1": -0.63, "Se2": -0.59, "Se3": -0.56}, "mean_basin_volumes_Å3": {"Ag": 21.6, "Sb": 19.9, "Se": 24.7}}, "ground_state": {"method": "r²SCAN", "program": "our DFT code", "energy_above_hull_meV_per_atom": 59, "magnetic_order": "none"}, "run_times": {"this_property": ["Our DFT code, r²SCAN single point with Bader charges (11 atoms, 405 k-points): 21 s on 16 vCPUs (AMD EPYC)."]}}